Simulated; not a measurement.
{"material": "amorphous P₀.₆Ga₀.₄O₂.₁ on 4H-SiC", "family": "amorphous insulators on GaN and silicon carbide", "design": {"channel": "4H-SiC", "host": "P", "guest": "Ga", "share": 0.4, "nitrogen": 0}, "what": "one periodic stack of amorphous P₀.₆Ga₀.₄O₂.₁ and 4H-SiC(0001), with two interfaces", "formula": "Ga14C120H24O83P20Si120", "method": "Quenched from the melt with the learned potential PET-MAD, and partly relaxed in r²SCAN with the channel's inner planes held. The barriers use this stack's line-up, HSE06 edges for the channel, and dielectric-dependent PBE0 edges for the vibrating glass. The channel is two mirrored halves, whose backs are capped with hydrogen and face each other across a gap.", "check_against_measurements": {"summary": "Barriers for holes were compared with 18 photoemission values from three groups, mostly of simple oxides on GaN. A change of insulator within one group's values was 0.63 eV off, against 1.03 eV for predicting no change, but among the metal oxides alone it was hardly better than predicting no change. Barriers for electrons failed the same check (1.6 eV off, no better than no change), and oxynitrides, the interface's own dipole and the other properties are unchecked.", "properties": {"barrier for holes": {"bar": "missed, with an error in a change of 0.63 eV, where 0.5 was allowed and predicting no change gives 1.03", "least_change_taken_as_resolved": "0.65 eV"}}, "failed": {"barrier for electrons": "an error in a change of 1.63 eV, against a bar of 0.50 and 1.60 for predicting no change"}}, "known_limit": "Against 12 measured cases on GaN and SiC, ten of this method's conduction edges were within about 0.8 eV, as often high as low. MgO's was about 3 eV too low, and that of an oxide of Al and Ti 1.5 eV too high. So a change in the barrier for electrons between insulators was no better than predicting none.", "caveats": ["By our own rule, a cell is partly crystallised if its cations' strongest Bragg peak is over half a perfect crystal's. Glassy ones have 0.15 to 0.4 of it, and some lie between.", "The hybrid's gaps of these glasses can miss those of real films by about 2 eV either way. Silica's is 9.9 eV against a measured 8.9 (Afanas'ev and Stesmans, 2000), and MgO's barriers on GaN are 2.3 eV for holes and 0.1 for electrons, against a measured 1.2 and 2.8 (Supardan and colleagues, 2019)."], "quench_ps": 14.4, "partly_crystallised": false, "strongest_bragg_peak_of_the_cations": 0.251, "barriers_ev": {"electrons": 2.278, "holes": 2.893}, "r2scan_gap_at_one_k_point_ev": 1.71, "largest_force_left_ev_angstrom": 0.091, "structure_from_learned_potential": {"lattice_angstrom": [[9.228, 5.328, 0.0], [-9.228, 5.328, 0.0], [0.0, 0.0, 46.6]], "sites_fractional": [["Si", 0.0026, 0.5052, 0.5869], ["Si", 0.1668, 0.8303, 0.588], ["Si", 0.0032, 0.005, 0.5868], ["Si", 0.1681, 0.3328, 0.5876], ["Si", 0.329, 0.6685, 0.5873], ["Si", 0.3327, 0.1694, 0.5865], ["Si", 0.4998, 0.5032, 0.5895], ["Si", 0.6598, 0.8314, 0.5897], ["Si", 0.5007, 0.0046, 0.5894], ["Si", 0.6685, 0.3408, 0.5897], ["Si", 0.8352, 0.6752, 0.5901], ["Si", 0.8322, 0.1697, 0.5891], ["C", 0.1664, 0.6684, 0.5725], ["C", 0.3326, 0.0009, 0.5754], ["C", 0.1671, 0.1692, 0.5726], ["C", 0.3323, 0.5019, 0.5751], ["C", 0.4972, 0.836, 0.575], ["C", 0.4997, 0.3362, 0.5751], ["C", 0.667, 0.6687, 0.5753], ["C", 0.8314, 0.0005, 0.5762], ["C", 0.6672, 0.1708, 0.5755], ["C", 0.8356, 0.5069, 0.5755], ["C", 0.0024, 0.8369, 0.5752], ["C", 0.0006, 0.3347, 0.5754], ["Si", 0.1667, 0.6671, 0.5331], ["Si", 0.3333, 0.9998, 0.5343], ["Si", 0.1668, 0.1672, 0.5331], ["Si", 0.3332, 0.5003, 0.5343], ["Si", 0.4995, 0.8339, 0.5344], ["Si", 0.5003, 0.3342, 0.5344], ["Si", 0.6669, 0.6668, 0.5347], ["Si", 0.8325, 0.9999, 0.5347], ["Si", 0.6667, 0.1673, 0.5347], ["Si", 0.8334, 0.5017, 0.5346], ["Si", 0.0002, 0.8334, 0.5343], ["Si", 1.0, 0.3333, 0.5343], ["C", 0.1667, 0.5, 0.5207], ["C", 0.3333, 0.8333, 0.5207], ["C", 0.1667, 1.0, 0.5207], ["C", 0.3333, 0.3333, 0.5207], ["C", 0.5, 0.6667, 0.5207], ["C", 0.5, 0.1667, 0.5207], ["C", 0.6667, 0.5, 0.5207], ["C", 0.8333, 0.8333, 0.5207], ["C", 0.6667, 1.0, 0.5207], ["C", 0.8333, 0.3333, 0.5207], ["C", 0.0, 0.6667, 0.5207], ["C", 0.0, 0.1667, 0.5207], ["Si", 0.1667, 0.5, 0.48], ["Si", 0.3333, 0.8333, 0.48], ["Si", 0.1667, 1.0, 0.48], ["Si", 0.3333, 0.3333, 0.48], ["Si", 0.5, 0.6667, 0.48], ["Si", 0.5, 0.1667, 0.48], ["Si", 0.6667, 0.5, 0.48], ["Si", 0.8333, 0.8333, 0.48], ["Si", 0.6667, 1.0, 0.48], ["Si", 0.8333, 0.3333, 0.48], ["Si", 0.0, 0.6667, 0.48], ["Si", 0.0, 0.1667, 0.48], ["C", 0.1667, 0.6667, 0.4665], ["C", 0.3333, 0.0, 0.4665], ["C", 0.1667, 0.1667, 0.4665], ["C", 0.3333, 0.5, 0.4665], ["C", 0.5, 0.8333, 0.4665], ["C", 0.5, 0.3333, 0.4665], ["C", 0.6667, 0.6667, 0.4665], ["C", 0.8333, 0.0, 0.4665], ["C", 0.6667, 0.1667, 0.4665], ["C", 0.8333, 0.5, 0.4665], ["C", 0.0, 0.8333, 0.4665], ["C", 0.0, 0.3333, 0.4665], ["Si", 0.1667, 0.6667, 0.426], ["Si", 0.3333, 0.0, 0.426], ["Si", 0.1667, 0.1667, 0.426], ["Si", 0.3333, 0.5, 0.426], ["Si", 0.5, 0.8333, 0.426], ["Si", 0.5, 0.3333, 0.426], ["Si", 0.6667, 0.6667, 0.426], ["Si", 0.8333, 0.0, 0.426], ["Si", 0.6667, 0.1667, 0.426], ["Si", 0.8333, 0.5, 0.426], ["Si", 0.0, 0.8333, 0.426], ["Si", 0.0, 0.3333, 0.426], ["C", 1.0, 0.5, 0.4126], ["C", 0.1667, 0.8333, 0.4126], ["C", 0.0, 0.0, 0.4126], ["C", 0.1667, 0.3333, 0.4126], ["C", 0.3333, 0.6667, 0.4126], ["C", 0.3333, 0.1667, 0.4126], ["C", 0.5, 0.5, 0.4126], ["C", 0.6667, 0.8333, 0.4126], ["C", 0.5, 1.0, 0.4126], ["C", 0.6667, 0.3333, 0.4126], ["C", 0.8333, 0.6667, 0.4126], ["C", 0.8333, 0.1667, 0.4126], ["Si", 1.0, 0.5, 0.372], ["Si", 0.1667, 0.8333, 0.372], ["Si", 0.0, 0.0, 0.372], ["Si", 0.1667, 0.3333, 0.372], ["Si", 0.3333, 0.6667, 0.372], ["Si", 0.3333, 0.1667, 0.372], ["Si", 0.5, 0.5, 0.372], ["Si", 0.6667, 0.8333, 0.372], ["Si", 0.5, 1.0, 0.372], ["Si", 0.6667, 0.3333, 0.372], ["Si", 0.8333, 0.6667, 0.372], ["Si", 0.8333, 0.1667, 0.372], ["C", 0.1667, 0.6667, 0.3584], ["C", 0.3333, 0.0, 0.3584], ["C", 0.1667, 0.1667, 0.3584], ["C", 0.3333, 0.5, 0.3584], ["C", 0.5, 0.8333, 0.3584], ["C", 0.5, 0.3333, 0.3584], ["C", 0.6667, 0.6667, 0.3584], ["C", 0.8333, 0.0, 0.3584], ["C", 0.6667, 0.1667, 0.3584], ["C", 0.8333, 0.5, 0.3584], ["C", 0.0, 0.8333, 0.3584], ["C", 0.0, 0.3333, 0.3584], ["H", 0.1667, 0.6667, 0.3355], ["H", 0.3333, 0.0, 0.3355], ["H", 0.1667, 0.1667, 0.3355], ["H", 0.3333, 0.5, 0.3355], ["H", 0.5, 0.8333, 0.3355], ["H", 0.5, 0.3333, 0.3355], ["H", 0.6667, 0.6667, 0.3355], ["H", 0.8333, 0.0, 0.3355], ["H", 0.6667, 0.1667, 0.3355], ["H", 0.8333, 0.5, 0.3355], ["H", 0.0, 0.8333, 0.3355], ["H", 0.0, 0.3333, 0.3355], ["Si", 0.0028, 0.5034, 0.0012], ["Si", 0.1671, 0.8309, 0.0007], ["Si", 0.0027, 0.0042, 0.001], ["Si", 0.1658, 0.3316, 0.0013], ["Si", 0.333, 0.6687, 0.0021], ["Si", 0.331, 0.1683, 0.0013], ["Si", 0.4992, 0.501, 0.0003], ["Si", 0.6671, 0.8348, 0.9989], ["Si", 0.4993, 0.0076, 0.0001], ["Si", 0.6661, 0.3329, 0.0007], ["Si", 0.8296, 0.6647, 0.9986], ["Si", 0.829, 0.1694, 0.9989], ["C", 0.167, 0.6679, 0.0153], ["C", 0.3289, 0.9999, 0.0135], ["C", 0.1664, 0.168, 0.0153], ["C", 0.3317, 0.5003, 0.0133], ["C", 0.5009, 0.8368, 0.0125], ["C", 0.4987, 0.3332, 0.0138], ["C", 0.6665, 0.6689, 0.0133], ["C", 0.8338, 0.0023, 0.0122], ["C", 0.6665, 0.1686, 0.0146], ["C", 0.8346, 0.5014, 0.0132], ["C", 0.9991, 0.833, 0.0117], ["C", 0.9998, 0.3343, 0.0127], ["Si", 0.1666, 0.6669, 0.055], ["Si", 0.3325, 0.0, 0.0542], ["Si", 0.1667, 0.1669, 0.055], ["Si", 0.3331, 0.4999, 0.0542], ["Si", 0.5008, 0.8342, 0.0538], ["Si", 0.4998, 0.3331, 0.0542], ["Si", 0.6669, 0.6673, 0.0538], ["Si", 0.833, 0.0002, 0.0536], ["Si", 0.6668, 0.1671, 0.0543], ["Si", 0.8335, 0.5002, 0.0539], ["Si", 0.9996, 0.833, 0.0536], ["Si", 0.9995, 0.3333, 0.0539], ["C", 0.1667, 0.5, 0.0674], ["C", 0.3333, 0.8333, 0.0674], ["C", 0.1667, 1.0, 0.0674], ["C", 0.3333, 0.3333, 0.0674], ["C", 0.5, 0.6667, 0.0674], ["C", 0.5, 0.1667, 0.0674], ["C", 0.6667, 0.5, 0.0674], ["C", 0.8333, 0.8333, 0.0674], ["C", 0.6667, 1.0, 0.0674], ["C", 0.8333, 0.3333, 0.0674], ["C", 0.0, 0.6667, 0.0674], ["C", 0.0, 0.1667, 0.0674], ["Si", 0.1667, 0.5, 0.1081], ["Si", 0.3333, 0.8333, 0.1081], ["Si", 0.1667, 1.0, 0.1081], ["Si", 0.3333, 0.3333, 0.1081], ["Si", 0.5, 0.6667, 0.1081], ["Si", 0.5, 0.1667, 0.1081], ["Si", 0.6667, 0.5, 0.1081], ["Si", 0.8333, 0.8333, 0.1081], ["Si", 0.6667, 1.0, 0.1081], ["Si", 0.8333, 0.3333, 0.1081], ["Si", 0.0, 0.6667, 0.1081], ["Si", 0.0, 0.1667, 0.1081], ["C", 0.1667, 0.6667, 0.1216], ["C", 0.3333, 0.0, 0.1216], ["C", 0.1667, 0.1667, 0.1216], ["C", 0.3333, 0.5, 0.1216], ["C", 0.5, 0.8333, 0.1216], ["C", 0.5, 0.3333, 0.1216], ["C", 0.6667, 0.6667, 0.1216], ["C", 0.8333, 0.0, 0.1216], ["C", 0.6667, 0.1667, 0.1216], ["C", 0.8333, 0.5, 0.1216], ["C", 0.0, 0.8333, 0.1216], ["C", 0.0, 0.3333, 0.1216], ["Si", 0.1667, 0.6667, 0.1621], ["Si", 0.3333, 0.0, 0.1621], ["Si", 0.1667, 0.1667, 0.1621], ["Si", 0.3333, 0.5, 0.1621], ["Si", 0.5, 0.8333, 0.1621], ["Si", 0.5, 0.3333, 0.1621], ["Si", 0.6667, 0.6667, 0.1621], ["Si", 0.8333, 0.0, 0.1621], ["Si", 0.6667, 0.1667, 0.1621], ["Si", 0.8333, 0.5, 0.1621], ["Si", 0.0, 0.8333, 0.1621], ["Si", 0.0, 0.3333, 0.1621], ["C", 1.0, 0.5, 0.1755], ["C", 0.1667, 0.8333, 0.1755], ["C", 0.0, 0.0, 0.1755], ["C", 0.1667, 0.3333, 0.1755], ["C", 0.3333, 0.6667, 0.1755], ["C", 0.3333, 0.1667, 0.1755], ["C", 0.5, 0.5, 0.1755], ["C", 0.6667, 0.8333, 0.1755], ["C", 0.5, 1.0, 0.1755], ["C", 0.6667, 0.3333, 0.1755], ["C", 0.8333, 0.6667, 0.1755], ["C", 0.8333, 0.1667, 0.1755], ["Si", 1.0, 0.5, 0.2161], ["Si", 0.1667, 0.8333, 0.2161], ["Si", 0.0, 0.0, 0.2161], ["Si", 0.1667, 0.3333, 0.2161], ["Si", 0.3333, 0.6667, 0.2161], ["Si", 0.3333, 0.1667, 0.2161], ["Si", 0.5, 0.5, 0.2161], ["Si", 0.6667, 0.8333, 0.2161], ["Si", 0.5, 1.0, 0.2161], ["Si", 0.6667, 0.3333, 0.2161], ["Si", 0.8333, 0.6667, 0.2161], ["Si", 0.8333, 0.1667, 0.2161], ["C", 0.1667, 0.6667, 0.2297], ["C", 0.3333, 0.0, 0.2297], ["C", 0.1667, 0.1667, 0.2297], ["C", 0.3333, 0.5, 0.2297], ["C", 0.5, 0.8333, 0.2297], ["C", 0.5, 0.3333, 0.2297], ["C", 0.6667, 0.6667, 0.2297], ["C", 0.8333, 0.0, 0.2297], ["C", 0.6667, 0.1667, 0.2297], ["C", 0.8333, 0.5, 0.2297], ["C", 0.0, 0.8333, 0.2297], ["C", 0.0, 0.3333, 0.2297], ["H", 0.1667, 0.6667, 0.2526], ["H", 0.3333, 0.0, 0.2526], ["H", 0.1667, 0.1667, 0.2526], ["H", 0.3333, 0.5, 0.2526], ["H", 0.5, 0.8333, 0.2526], ["H", 0.5, 0.3333, 0.2526], ["H", 0.6667, 0.6667, 0.2526], ["H", 0.8333, 0.0, 0.2526], ["H", 0.6667, 0.1667, 0.2526], ["H", 0.8333, 0.5, 0.2526], ["H", 0.0, 0.8333, 0.2526], ["H", 0.0, 0.3333, 0.2526], ["P", 0.7159, 0.8692, 0.736], ["O", 0.0859, 0.704, 0.8713], ["O", 0.3997, 0.8398, 0.8745], ["O", 0.6363, 0.8229, 0.6237], ["Ga", 0.2015, 0.5923, 0.8155], ["P", 0.242, 0.9413, 0.7682], ["O", 0.2088, 0.5314, 0.8587], ["O", 0.6645, 0.3372, 0.9657], ["P", 0.2222, 0.173, 0.7377], ["O", 0.3082, 0.1664, 0.622], ["O", 0.8452, 0.9637, 0.9215], ["O", 0.2456, 0.4428, 0.8103], ["O", 0.4118, 0.5182, 0.7257], ["O", 0.5705, 0.433, 0.6799], ["Ga", 0.9651, 0.681, 0.8033], ["O", 0.8522, 0.5803, 0.6677], ["O", 0.1737, 0.1514, 0.6668], ["O", 0.1511, 0.6434, 0.6681], ["O", 0.1647, 0.7987, 0.6231], ["P", 0.6851, 0.8831, 0.9308], ["O", 0.1645, 0.3044, 0.9654], ["O", 0.3109, 0.6664, 0.9664], ["O", 0.2941, 0.8487, 0.7506], ["O", 0.5811, 0.4309, 0.9134], ["O", 0.1722, 0.0093, 0.7487], ["O", 0.7846, 0.6203, 0.7879], ["O", 0.5759, 0.3247, 0.8668], ["Ga", 0.6869, 0.3763, 0.6622], ["O", 0.5305, 0.1723, 0.6675], ["Ga", 0.4826, 0.1572, 0.8111], ["P", 0.1761, 0.6647, 0.9528], ["O", 0.4029, 0.1612, 0.9039], ["O", 0.8497, 0.7144, 0.6246], ["O", 0.4996, 0.4985, 0.966], ["O", 0.3666, 0.2214, 0.7233], ["O", 0.729, 0.7299, 0.7459], ["O", 0.0338, 0.032, 0.6221], ["P", 0.1669, 0.1698, 0.9525], ["O", 0.4753, 0.3215, 0.8192], ["O", 0.6647, 0.2494, 0.9118], ["O", 0.6671, 0.1915, 0.8097], ["O", 0.8169, 0.6504, 0.9639], ["O", 0.6683, 0.835, 0.9634], ["O", 0.9794, 0.8583, 0.6711], ["Ga", 0.5104, 0.4064, 0.7148], ["Ga", 0.5557, 0.6634, 0.6476], ["O", 0.1633, 0.1728, 0.9205], ["O", 0.0288, 0.5259, 0.6218], ["Ga", 0.2293, 0.6726, 0.8823], ["O", 0.9288, 0.1449, 0.6705], ["O", 0.1857, 0.6565, 0.9212], ["O", 0.3034, 0.1702, 0.9653], ["O", 0.29, 0.663, 0.7176], ["O", 0.8255, 0.9337, 0.7127], ["O", 0.3799, 0.0686, 0.7795], ["P", 0.8179, 0.1749, 0.6576], ["O", 0.0341, 0.032, 0.9655], ["P", 0.5573, 0.2887, 0.9002], ["P", 0.1731, 0.1654, 0.6352], ["P", 0.4254, 0.6497, 0.7087], ["O", 0.6665, 0.0381, 0.6637], ["P", 0.0133, 0.7927, 0.8666], ["O", 0.1309, 0.848, 0.7898], ["O", 0.4001, 0.025, 0.8411], ["O", 0.2419, 0.2726, 0.7634], ["O", 0.3493, 0.7827, 0.8216], ["O", 0.8379, 0.1809, 0.624], ["O", 0.8373, 0.9468, 0.856], ["O", 0.8524, 0.1239, 0.8205], ["O", 0.8239, 0.3101, 0.6686], ["P", 0.8518, 0.7161, 0.6595], ["Ga", 0.1982, 0.3636, 0.8464], ["O", 0.717, 0.7212, 0.6691], ["P", 0.4927, 0.3901, 0.8489], ["Ga", 0.2351, 0.1341, 0.8867], ["P", 0.5095, 0.0276, 0.6585], ["O", 0.4935, 0.0341, 0.9667], ["O", 0.598, 0.964, 0.8379], ["Ga", 0.6537, 0.143, 0.944], ["O", 0.0374, 0.5299, 0.9653], ["O", 0.2764, 0.615, 0.7699], ["Ga", 0.6528, 0.4951, 0.9489], ["O", 0.6292, 0.4629, 0.7473], ["O", 0.5577, 0.7903, 0.7196], ["O", 0.4916, 0.5083, 0.6239], ["O", 0.1723, 0.8009, 0.9646], ["O", 0.0214, 0.5543, 0.8115], ["O", 0.3281, 0.3041, 0.8628], ["O", 0.8893, 0.7408, 0.8889], ["P", 0.4321, 0.8996, 0.8438], ["O", 0.3999, 0.8958, 0.6724], ["O", 0.9502, 0.7685, 0.8368], ["P", 0.2145, 0.6734, 0.7459], ["P", 0.9514, 0.0742, 0.8379], ["O", 0.3015, 0.6635, 0.6226], ["Ga", 0.988, 0.0258, 0.688], ["P", 0.6672, 0.5939, 0.7663], ["O", 0.4986, 0.0156, 0.624], ["P", 0.7234, 0.1361, 0.8342], ["O", 0.5506, 0.5454, 0.8516], ["O", 0.0431, 0.1993, 0.8605], ["O", 0.0961, 0.1467, 0.7195], ["O", 0.817, 0.1767, 0.9647], ["O", 0.0582, 0.6106, 0.7455], ["O", 0.7576, 0.2086, 0.8619], ["Ga", 0.794, 0.8411, 0.8883], ["O", 0.1708, 0.3029, 0.6233], ["O", 0.6104, 0.9691, 0.9256], ["O", 0.6221, 0.7476, 0.9109], ["O", 0.12, 0.9554, 0.8733], ["Ga", 0.3345, 0.467, 0.7738], ["O", 0.5307, 0.5743, 0.7817], ["O", 0.0474, 0.0574, 0.8179], ["P", 0.1624, 0.6597, 0.6374], ["O", 0.4232, 0.6286, 0.677], ["O", 0.7073, 0.9519, 0.76], ["O", 0.6754, 0.3606, 0.6231]]}, "structure_after_r2scan": {"lattice_angstrom": [[9.228, 5.328, 0.0], [-9.228, 5.328, 0.0], [0.0, 0.0, 46.6]], "sites_fractional": [["Si", 0.0025, 0.5032, 0.5868], ["Si", 0.1669, 0.8286, 0.5877], ["Si", 0.0028, 0.0027, 0.5866], ["Si", 0.1681, 0.3309, 0.5874], ["Si", 0.3296, 0.6669, 0.587], ["Si", 0.3328, 0.1675, 0.5864], ["Si", 0.5003, 0.5011, 0.5891], ["Si", 0.6597, 0.8293, 0.5893], ["Si", 0.5008, 0.0027, 0.5891], ["Si", 0.669, 0.3384, 0.5894], ["Si", 0.8349, 0.6729, 0.5894], ["Si", 0.8326, 0.1674, 0.589], ["C", 0.1666, 0.6666, 0.5724], ["C", 0.3328, 0.9995, 0.5754], ["C", 0.1672, 0.1675, 0.5726], ["C", 0.3325, 0.5003, 0.5751], ["C", 0.4974, 0.8347, 0.5749], ["C", 0.5001, 0.3342, 0.575], ["C", 0.6671, 0.6671, 0.575], ["C", 0.8315, 0.999, 0.5761], ["C", 0.6677, 0.1688, 0.5755], ["C", 0.8356, 0.505, 0.5753], ["C", 0.0026, 0.8353, 0.5751], ["C", 0.0004, 0.3329, 0.5755], ["Si", 0.1667, 0.6668, 0.5332], ["Si", 0.3332, 0.9995, 0.5343], ["Si", 0.1668, 0.167, 0.5331], ["Si", 0.3331, 0.4999, 0.5343], ["Si", 0.4994, 0.8336, 0.5344], ["Si", 0.5003, 0.3338, 0.5345], ["Si", 0.6668, 0.6665, 0.5346], ["Si", 0.8324, 0.9994, 0.5347], ["Si", 0.6668, 0.1669, 0.5347], ["Si", 0.8335, 0.5013, 0.5346], ["Si", 0.0004, 0.8332, 0.5343], ["Si", 1.0, 0.333, 0.5344], ["C", 0.1667, 0.5, 0.5207], ["C", 0.3333, 0.8333, 0.5207], ["C", 0.1667, 1.0, 0.5207], ["C", 0.3333, 0.3333, 0.5207], ["C", 0.5, 0.6667, 0.5207], ["C", 0.5, 0.1667, 0.5207], ["C", 0.6667, 0.5, 0.5207], ["C", 0.8333, 0.8333, 0.5207], ["C", 0.6667, 1.0, 0.5207], ["C", 0.8333, 0.3333, 0.5207], ["C", 0.0, 0.6667, 0.5207], ["C", 0.0, 0.1667, 0.5207], ["Si", 0.1667, 0.5, 0.48], ["Si", 0.3333, 0.8333, 0.48], ["Si", 0.1667, 1.0, 0.48], ["Si", 0.3333, 0.3333, 0.48], ["Si", 0.5, 0.6667, 0.48], ["Si", 0.5, 0.1667, 0.48], ["Si", 0.6667, 0.5, 0.48], ["Si", 0.8333, 0.8333, 0.48], ["Si", 0.6667, 1.0, 0.48], ["Si", 0.8333, 0.3333, 0.48], ["Si", 0.0, 0.6667, 0.48], ["Si", 0.0, 0.1667, 0.48], ["C", 0.1667, 0.6667, 0.4665], ["C", 0.3333, 0.0, 0.4665], ["C", 0.1667, 0.1667, 0.4665], ["C", 0.3333, 0.5, 0.4665], ["C", 0.5, 0.8333, 0.4665], ["C", 0.5, 0.3333, 0.4665], ["C", 0.6667, 0.6667, 0.4665], ["C", 0.8333, 0.0, 0.4665], ["C", 0.6667, 0.1667, 0.4665], ["C", 0.8333, 0.5, 0.4665], ["C", 0.0, 0.8333, 0.4665], ["C", 0.0, 0.3333, 0.4665], ["Si", 0.1667, 0.6667, 0.426], ["Si", 0.3333, 0.0, 0.426], ["Si", 0.1667, 0.1667, 0.426], ["Si", 0.3333, 0.5, 0.426], ["Si", 0.5, 0.8333, 0.426], ["Si", 0.5, 0.3333, 0.426], ["Si", 0.6667, 0.6667, 0.426], ["Si", 0.8333, 0.0, 0.426], ["Si", 0.6667, 0.1667, 0.426], ["Si", 0.8333, 0.5, 0.426], ["Si", 0.0, 0.8333, 0.426], ["Si", 0.0, 0.3333, 0.426], ["C", 1.0, 0.5, 0.4126], ["C", 0.1667, 0.8333, 0.4126], ["C", 0.0, 0.0, 0.4126], ["C", 0.1667, 0.3333, 0.4126], ["C", 0.3333, 0.6667, 0.4126], ["C", 0.3333, 0.1667, 0.4126], ["C", 0.5, 0.5, 0.4126], ["C", 0.6667, 0.8333, 0.4126], ["C", 0.5, 1.0, 0.4126], ["C", 0.6667, 0.3333, 0.4126], ["C", 0.8333, 0.6667, 0.4126], ["C", 0.8333, 0.1667, 0.4126], ["Si", 1.0, 0.5, 0.372], ["Si", 0.1667, 0.8333, 0.372], ["Si", 0.0, 0.0, 0.372], ["Si", 0.1667, 0.3333, 0.372], ["Si", 0.3333, 0.6667, 0.372], ["Si", 0.3333, 0.1667, 0.372], ["Si", 0.5, 0.5, 0.372], ["Si", 0.6667, 0.8333, 0.372], ["Si", 0.5, 1.0, 0.372], ["Si", 0.6667, 0.3333, 0.372], ["Si", 0.8333, 0.6667, 0.372], ["Si", 0.8333, 0.1667, 0.372], ["C", 0.1667, 0.6667, 0.3584], ["C", 0.3333, 0.0, 0.3584], ["C", 0.1667, 0.1667, 0.3584], ["C", 0.3333, 0.5, 0.3584], ["C", 0.5, 0.8333, 0.3584], ["C", 0.5, 0.3333, 0.3584], ["C", 0.6667, 0.6667, 0.3584], ["C", 0.8333, 0.0, 0.3584], ["C", 0.6667, 0.1667, 0.3584], ["C", 0.8333, 0.5, 0.3584], ["C", 0.0, 0.8333, 0.3584], ["C", 0.0, 0.3333, 0.3584], ["H", 0.1667, 0.6667, 0.3355], ["H", 0.3333, 0.0, 0.3355], ["H", 0.1667, 0.1667, 0.3355], ["H", 0.3333, 0.5, 0.3355], ["H", 0.5, 0.8333, 0.3355], ["H", 0.5, 0.3333, 0.3355], ["H", 0.6667, 0.6667, 0.3355], ["H", 0.8333, 0.0, 0.3355], ["H", 0.6667, 0.1667, 0.3355], ["H", 0.8333, 0.5, 0.3355], ["H", 0.0, 0.8333, 0.3355], ["H", 0.0, 0.3333, 0.3355], ["Si", 0.0017, 0.5007, 0.0009], ["Si", 0.1666, 0.8285, 0.0002], ["Si", 0.0028, 0.0021, 0.0008], ["Si", 0.1656, 0.3296, 0.001], ["Si", 0.3327, 0.6662, 0.0017], ["Si", 0.3315, 0.1669, 0.001], ["Si", 0.4991, 0.4991, 0.9998], ["Si", 0.6677, 0.832, 0.999], ["Si", 0.4991, 0.0036, 0.9997], ["Si", 0.6657, 0.3305, 0.0003], ["Si", 0.8287, 0.6617, 0.998], ["Si", 0.8286, 0.1662, 0.9986], ["C", 0.1667, 0.6658, 0.0151], ["C", 0.3294, 0.9981, 0.0129], ["C", 0.1665, 0.1663, 0.0152], ["C", 0.3316, 0.4984, 0.013], ["C", 0.501, 0.8341, 0.0123], ["C", 0.4987, 0.3318, 0.0137], ["C", 0.6663, 0.6666, 0.0133], ["C", 0.8339, 0.0, 0.0122], ["C", 0.6658, 0.1659, 0.0142], ["C", 0.8343, 0.4993, 0.0131], ["C", 0.9988, 0.8309, 0.0113], ["C", 0.9993, 0.332, 0.0124], ["Si", 0.1665, 0.6666, 0.0548], ["Si", 0.3325, 0.9997, 0.0539], ["Si", 0.1667, 0.1667, 0.0549], ["Si", 0.3331, 0.4995, 0.0541], ["Si", 0.5007, 0.8336, 0.0536], ["Si", 0.4997, 0.3328, 0.054], ["Si", 0.6668, 0.6667, 0.0537], ["Si", 0.8331, 0.9999, 0.0535], ["Si", 0.6666, 0.1666, 0.0541], ["Si", 0.8335, 0.4999, 0.0537], ["Si", 0.9994, 0.8324, 0.0534], ["Si", 0.9994, 0.3328, 0.0537], ["C", 0.1667, 0.5, 0.0674], ["C", 0.3333, 0.8333, 0.0674], ["C", 0.1667, 1.0, 0.0674], ["C", 0.3333, 0.3333, 0.0674], ["C", 0.5, 0.6667, 0.0674], ["C", 0.5, 0.1667, 0.0674], ["C", 0.6667, 0.5, 0.0674], ["C", 0.8333, 0.8333, 0.0674], ["C", 0.6667, 1.0, 0.0674], ["C", 0.8333, 0.3333, 0.0674], ["C", 0.0, 0.6667, 0.0674], ["C", 0.0, 0.1667, 0.0674], ["Si", 0.1667, 0.5, 0.1081], ["Si", 0.3333, 0.8333, 0.1081], ["Si", 0.1667, 1.0, 0.1081], ["Si", 0.3333, 0.3333, 0.1081], ["Si", 0.5, 0.6667, 0.1081], ["Si", 0.5, 0.1667, 0.1081], ["Si", 0.6667, 0.5, 0.1081], ["Si", 0.8333, 0.8333, 0.1081], ["Si", 0.6667, 1.0, 0.1081], ["Si", 0.8333, 0.3333, 0.1081], ["Si", 0.0, 0.6667, 0.1081], ["Si", 0.0, 0.1667, 0.1081], ["C", 0.1667, 0.6667, 0.1216], ["C", 0.3333, 0.0, 0.1216], ["C", 0.1667, 0.1667, 0.1216], ["C", 0.3333, 0.5, 0.1216], ["C", 0.5, 0.8333, 0.1216], ["C", 0.5, 0.3333, 0.1216], ["C", 0.6667, 0.6667, 0.1216], ["C", 0.8333, 0.0, 0.1216], ["C", 0.6667, 0.1667, 0.1216], ["C", 0.8333, 0.5, 0.1216], ["C", 0.0, 0.8333, 0.1216], ["C", 0.0, 0.3333, 0.1216], ["Si", 0.1667, 0.6667, 0.1621], ["Si", 0.3333, 0.0, 0.1621], ["Si", 0.1667, 0.1667, 0.1621], ["Si", 0.3333, 0.5, 0.1621], ["Si", 0.5, 0.8333, 0.1621], ["Si", 0.5, 0.3333, 0.1621], ["Si", 0.6667, 0.6667, 0.1621], ["Si", 0.8333, 0.0, 0.1621], ["Si", 0.6667, 0.1667, 0.1621], ["Si", 0.8333, 0.5, 0.1621], ["Si", 0.0, 0.8333, 0.1621], ["Si", 0.0, 0.3333, 0.1621], ["C", 1.0, 0.5, 0.1755], ["C", 0.1667, 0.8333, 0.1755], ["C", 0.0, 0.0, 0.1755], ["C", 0.1667, 0.3333, 0.1755], ["C", 0.3333, 0.6667, 0.1755], ["C", 0.3333, 0.1667, 0.1755], ["C", 0.5, 0.5, 0.1755], ["C", 0.6667, 0.8333, 0.1755], ["C", 0.5, 1.0, 0.1755], ["C", 0.6667, 0.3333, 0.1755], ["C", 0.8333, 0.6667, 0.1755], ["C", 0.8333, 0.1667, 0.1755], ["Si", 1.0, 0.5, 0.2161], ["Si", 0.1667, 0.8333, 0.2161], ["Si", 0.0, 0.0, 0.2161], ["Si", 0.1667, 0.3333, 0.2161], ["Si", 0.3333, 0.6667, 0.2161], ["Si", 0.3333, 0.1667, 0.2161], ["Si", 0.5, 0.5, 0.2161], ["Si", 0.6667, 0.8333, 0.2161], ["Si", 0.5, 1.0, 0.2161], ["Si", 0.6667, 0.3333, 0.2161], ["Si", 0.8333, 0.6667, 0.2161], ["Si", 0.8333, 0.1667, 0.2161], ["C", 0.1667, 0.6667, 0.2297], ["C", 0.3333, 0.0, 0.2297], ["C", 0.1667, 0.1667, 0.2297], ["C", 0.3333, 0.5, 0.2297], ["C", 0.5, 0.8333, 0.2297], ["C", 0.5, 0.3333, 0.2297], ["C", 0.6667, 0.6667, 0.2297], ["C", 0.8333, 0.0, 0.2297], ["C", 0.6667, 0.1667, 0.2297], ["C", 0.8333, 0.5, 0.2297], ["C", 0.0, 0.8333, 0.2297], ["C", 0.0, 0.3333, 0.2297], ["H", 0.1667, 0.6667, 0.2526], ["H", 0.3333, 0.0, 0.2526], ["H", 0.1667, 0.1667, 0.2526], ["H", 0.3333, 0.5, 0.2526], ["H", 0.5, 0.8333, 0.2526], ["H", 0.5, 0.3333, 0.2526], ["H", 0.6667, 0.6667, 0.2526], ["H", 0.8333, 0.0, 0.2526], ["H", 0.6667, 0.1667, 0.2526], ["H", 0.8333, 0.5, 0.2526], ["H", 0.0, 0.8333, 0.2526], ["H", 0.0, 0.3333, 0.2526], ["P", 0.7194, 0.8377, 0.7361], ["O", 0.1086, 0.6982, 0.8672], ["O", 0.4131, 0.8115, 0.8745], ["O", 0.6343, 0.817, 0.6233], ["Ga", 0.2113, 0.577, 0.8142], ["P", 0.2572, 0.9256, 0.7693], ["O", 0.2106, 0.5096, 0.859], ["O", 0.6631, 0.3322, 0.9654], ["P", 0.2277, 0.1521, 0.7382], ["O", 0.3072, 0.1636, 0.6219], ["O", 0.8529, 0.9466, 0.9215], ["O", 0.2538, 0.4258, 0.8095], ["O", 0.4129, 0.4971, 0.7261], ["O", 0.5814, 0.428, 0.6811], ["Ga", 0.9747, 0.6657, 0.8031], ["O", 0.8559, 0.5751, 0.6662], ["O", 0.1726, 0.1479, 0.6667], ["O", 0.1531, 0.6417, 0.6679], ["O", 0.1653, 0.7961, 0.6229], ["P", 0.6926, 0.8689, 0.9306], ["O", 0.1648, 0.3023, 0.965], ["O", 0.3092, 0.6623, 0.9659], ["O", 0.3034, 0.8322, 0.7503], ["O", 0.5796, 0.417, 0.9131], ["O", 0.1843, 0.9925, 0.7504], ["O", 0.7985, 0.6076, 0.7856], ["O", 0.5846, 0.308, 0.8673], ["Ga", 0.6927, 0.37, 0.6619], ["O", 0.5319, 0.1668, 0.667], ["Ga", 0.4994, 0.1361, 0.8123], ["P", 0.1741, 0.6604, 0.9526], ["O", 0.393, 0.1512, 0.9023], ["O", 0.8484, 0.7107, 0.624], ["O", 0.4992, 0.4956, 0.9654], ["O", 0.368, 0.1983, 0.7224], ["O", 0.7262, 0.6902, 0.7414], ["O", 0.0335, 0.0296, 0.6219], ["P", 0.1677, 0.1677, 0.9523], ["O", 0.4936, 0.3021, 0.8187], ["O", 0.6526, 0.2262, 0.9121], ["O", 0.6863, 0.1749, 0.8132], ["O", 0.814, 0.6447, 0.9634], ["O", 0.6728, 0.8293, 0.9635], ["O", 0.9802, 0.8518, 0.67], ["Ga", 0.5145, 0.3831, 0.7153], ["Ga", 0.5561, 0.658, 0.647], ["O", 0.1644, 0.1703, 0.9203], ["O", 0.0304, 0.5241, 0.6217], ["Ga", 0.2351, 0.6531, 0.8826], ["O", 0.9263, 0.1329, 0.6711], ["O", 0.182, 0.6524, 0.9209], ["O", 0.3045, 0.1685, 0.9649], ["O", 0.2924, 0.6434, 0.7176], ["O", 0.8274, 0.9153, 0.713], ["O", 0.3987, 0.0508, 0.78], ["P", 0.819, 0.1665, 0.6577], ["O", 0.0354, 0.0299, 0.9652], ["P", 0.5505, 0.2721, 0.9005], ["P", 0.1724, 0.1623, 0.6352], ["P", 0.4282, 0.6295, 0.709], ["O", 0.6664, 0.031, 0.6629], ["P", 0.0272, 0.78, 0.8656], ["O", 0.1496, 0.8316, 0.7914], ["O", 0.4137, 0.9981, 0.8411], ["O", 0.2521, 0.2562, 0.7632], ["O", 0.3715, 0.7596, 0.8211], ["O", 0.8413, 0.1748, 0.6242], ["O", 0.8547, 0.9271, 0.8577], ["O", 0.8737, 0.112, 0.8239], ["O", 0.828, 0.3031, 0.6687], ["P", 0.8518, 0.7096, 0.6586], ["Ga", 0.2141, 0.3523, 0.8457], ["O", 0.717, 0.7133, 0.6685], ["P", 0.5106, 0.3771, 0.8477], ["Ga", 0.2235, 0.1283, 0.8848], ["P", 0.5101, 0.0217, 0.6581], ["O", 0.4934, 0.0209, 0.9658], ["O", 0.6155, 0.9422, 0.839], ["Ga", 0.6531, 0.1232, 0.9433], ["O", 0.0356, 0.5258, 0.9649], ["O", 0.2813, 0.5969, 0.7696], ["Ga", 0.6498, 0.4866, 0.9487], ["O", 0.6272, 0.4292, 0.7487], ["O", 0.5605, 0.77, 0.7201], ["O", 0.4943, 0.5035, 0.6235], ["O", 0.1704, 0.7969, 0.9641], ["O", 0.031, 0.5379, 0.8106], ["O", 0.347, 0.3003, 0.8608], ["O", 0.9067, 0.7218, 0.889], ["P", 0.4476, 0.8743, 0.8441], ["O", 0.4015, 0.8894, 0.672], ["O", 0.9565, 0.7523, 0.8363], ["P", 0.2198, 0.6569, 0.7459], ["P", 0.9669, 0.0506, 0.839], ["O", 0.3024, 0.661, 0.6225], ["Ga", 0.9895, 0.0153, 0.6879], ["P", 0.6733, 0.5689, 0.7654], ["O", 0.4975, 0.0106, 0.6238], ["P", 0.7385, 0.1149, 0.8376], ["O", 0.5775, 0.534, 0.8487], ["O", 0.074, 0.1747, 0.8619], ["O", 0.0983, 0.1215, 0.7207], ["O", 0.8171, 0.1686, 0.9642], ["O", 0.064, 0.5974, 0.7455], ["O", 0.7714, 0.182, 0.8658], ["Ga", 0.8057, 0.8163, 0.8899], ["O", 0.1709, 0.3001, 0.6232], ["O", 0.6192, 0.9546, 0.9239], ["O", 0.6313, 0.729, 0.9119], ["O", 0.1309, 0.942, 0.8727], ["Ga", 0.3448, 0.452, 0.7727], ["O", 0.5406, 0.5572, 0.7811], ["O", 0.0568, 0.0347, 0.8174], ["P", 0.1637, 0.6576, 0.6373], ["O", 0.4244, 0.6108, 0.6773], ["O", 0.7138, 0.905, 0.7629], ["O", 0.6778, 0.3545, 0.623]]}, "definitions": "The barrier for holes is the channel's valence edge less the insulator's, and that for electrons is the insulator's conduction edge less the channel's. By our own rule, the glass's valence edge passes over one filled level for every 20 anions, which in oxides usually puts it 0.2 to 0.7 eV under the highest, and with nitrogen can put it further. Its conduction edge passes over up to as many empty levels that are spread over fewer than ten atoms.", "run_times": ["r²SCAN and HSE06 on the channel's crystal (8 atoms): 8 s on 16 vCPUs (Intel Xeon).", "melt, quench and vibrations of the glass with PET-MAD, 6 runs (118 atoms): 2,053 to 2,282 s each on 4 vCPUs (AMD EPYC).", "r²SCAN relaxation of the glass in the DFT code, 6 runs (118 atoms): 238 to 796 s each on 16 vCPUs (AMD EPYC, Intel Xeon).", "levels of the glass in the DFT code, once with HSE06 and twice with dielectric-dependent PBE0, 6 runs (118 atoms): 282 to 841 s each on 16 vCPUs (AMD EPYC, Intel Xeon).", "melt and quench of the insulator on the channel with PET-MAD, 10 runs (285 atoms): 935 to 1,961 s each on 16 vCPUs (AMD EPYC).", "r²SCAN relaxation of the stack in the DFT code, 10 runs (381 atoms): 214 to 496 s each on 16 vCPUs (AMD EPYC, Intel Xeon)."]}